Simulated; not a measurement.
{"formula": "Sr3Al2HfO8", "space_group": "P-3m1", "property": "elastic stiffness", "method": {"name": "r²SCAN, from the stresses under strains of about 1% with the atoms relaxed, at 0 K", "program": "dft", "known_error": "In our tests of r²SCAN on semiconductors and insulators without moments, the bulk modulus was typically 6% from the measured one (167 crystals), and the shear modulus 4%, mostly too high (57)."}, "notes": ["The constants are the independent ones, in Voigt's notation, with x along a and y in the plane of a and b.", "The first three moduli are a polycrystal's, as Hill's means of Reuss's and Voigt's bounds, and they give the sound speeds and the Debye temperature. The hydrostatic bulk modulus is a single crystal's, in the limit of zero pressure. The minimum conductivity is Cahill's estimate of what vibrations alone would carry in the same solid fully disordered, at high temperature, and isn't the crystal's.", "An elastically stable crystal can still have unstable vibrations.", "The values leave out spin–orbit coupling.", "The remaining notes are on the crystal's structure and ground state.", "The gap in r²SCAN is typically 20 to 30% too narrow, by our tests."], "values": {"bulk_modulus_GPa": 116, "shear_modulus_GPa": 63.7, "young_modulus_GPa": 161, "poisson_ratio": 0.27, "elastically_stable": true, "elastic_constants_GPa": {"C11": 208, "C12": 74.7, "C13": 53.0, "C33": 266, "C44": 48.1, "C14": -1.4}, "density_g_per_cm3": 5.35, "hydrostatic_bulk_modulus_GPa": 116, "bulk_modulus_bounds_GPa": [116, 116], "shear_modulus_bounds_GPa": [61.3, 66.1], "universal_anisotropy_index": 0.39, "bulk_over_shear_modulus": 1.82, "young_moduli_along_x_y_z_GPa": [177, 177, 246], "linear_compressibilities_along_x_y_z_per_TPa": [3.06, 3.06, 2.54], "longitudinal_sound_speed_km_per_s": 6.13, "transverse_sound_speed_km_per_s": 3.45, "mean_sound_speed_km_per_s": 3.84, "debye_temperature_K": 476, "minimum_lattice_thermal_conductivity_W_per_m_K": 1.3}, "structure": {"cell": {"a": 5.619, "c": 7.082}, "sites": [["Sr", "1a", 0, 0, 0], ["Sr", "2d", "1/3", "2/3", 0.3427], ["Al", "2d", "1/3", "2/3", 0.7868], ["Hf", "1b", 0, 0, 0.5], ["O", "2d", "1/3", "2/3", 0.0256], ["O", "6i", 0.1695, 0.8305, 0.6754]], "relaxed_in": "r²SCAN", "starting_structure": "a calculated one from the Alexandria database"}, "ground_state": {"method": "r²SCAN", "program": "dft", "energy_above_hull_meV_per_atom": 68, "magnetic_order": "none"}, "run_times": {"this_property": ["r²SCAN relaxation in a fixed cell for the elastic constants, 4 runs (14 atoms, 100 k-points): from 16 s (6 steps) to 29 s (7 steps) on 16 vCPUs (Intel Xeon), summing to 91 s.", "r²SCAN relaxation in a fixed cell for the elastic constants (14 atoms, 100 k-points, 2 steps): 20 s on 4 vCPUs (Intel Xeon).", "Together these used 26 vCPU-minutes."]}}